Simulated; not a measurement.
{"molecule": "ZrCl4(NCMe)", "what": "The cross section and rate for the ionisation of (acetonitrile)tetrachlorozirconium by electrons, with its polarisability, in the gas", "formula": "C2H3Cl4NZr", "ligands": {"NCMe": "acetonitrile"}, "about": "Each species is calculated as one molecule in vacuum, in its lowest form found. Molecules are chosen to fill series, and some have never been made.", "series": ["The ions of MCl4(NCMe), in the gas", "The ions of Zr(NCMe)X4, in the gas", "The ions of ZrCl4L (L neutral), in the gas"], "method": {"structure": "The lowest form found of the neutral, a singlet, from starts that the learned potential OrbMol-v2 proposed. It was relaxed in ωB97X-D3(BJ), in PySCF.", "cross_section": "The binary-encounter-Bethe (BEB) model of Kim and Rudd (Phys. Rev. A 50, 3954), a formula with no fitted constant, on the binding and kinetic energies of Hartree–Fock orbitals from PySCF 2.15.1. Those are in def2-TZVP. The level with the largest share (93%) of the orbital that ωB97X-D3(BJ)'s ion lacks is moved to ωB97M-V's vertical ionisation energy, as is any that lies above that, and the others keep Hartree–Fock's energies, which are often too deep. The rates depend strongly on those levels, so they're rougher than the peak. It's the total over all the ions that a collision gives, but leaves out excitation followed by autoionisation. Orbitals of like energies are listed together. Atoms beyond Ne have that basis uncontracted, and SBKJC core potentials, after Huo and Kim (Chem. Phys. Lett. 319, 576). Ionisation from those cores is left out.", "on_G₀W₀'s_levels": "The same sum, on ωB97X-D3(BJ)'s orbitals in that basis, with their binding energies from PySCF's G₀W₀ (density-fitted, by analytic continuation), and with no level moved. Each estimates a band of the photoelectron spectrum, without spin–orbit coupling, though beyond about 20 eV a real band often breaks up into satellites. Levels that DFT puts deeper than 40 eV only keep DFT's energies, and are marked so. A level's make-up is Löwdin's, in the free atoms' orbitals.", "dipole_and_polarisability": "ωB97M-V without its VV10 term, in PySCF, with all electrons in x2c-TZVPPall and diffuse functions. The polarisability is the electronic part alone, from the dipole in small static fields."}, "checks_against_measurements": ["On 1 measured peak cross section of a transition metal's compound, BEB on Hartree–Fock's levels is off by 0.30 Å² (2.0%), but that is too few to judge. BEB on G₀W₀'s levels is off by 9.7%.", "The rates, and the cross sections away from the peak, aren't checked.", "On 23 measured first photoelectron bands of transition metals' compounds (mostly closed shells), G₀W₀ is off by a mean of 0.25 eV (2.6%) and at most 0.7 eV, which passes the limit of 5% that was set beforehand. Their deeper levels aren't checked.", "On 16 measured polarisabilities (of hydrides, halides, three metallocenes and OsO4), ωB97M-V is off by a mean of 0.31 Å³ (3.6%), which passes the limit of 6% that was set beforehand, as do its trends. It had no case like this one, so this counts as unchecked."], "vertical_ionisation_energy_eV": {"ωB97M-V": 10.78, "PBE0-D3(BJ)": 10.33, "r²SCAN-D4": 10.03, "B2GP-PLYP-D3(BJ)": 10.74, "CCSD(T)": 10.85}, "Hartree–Fock_orbitals_[binding_eV,kinetic_eV,electrons]": [[11.8, 24.3, 4, "moved to the ionisation energy"], [12.3, 24.2, 4], [12.7, 23.5, 4], [13.1, 22.9, 4], [13.5, 26.1, 2], [13.8, 25.5, 4], [14.1, 24.3, 2], [15.0, 35.6, 4], [18.5, 27.1, 4], [18.6, 46.0, 2], [20.7, 43.2, 2], [28.6, 16.4, 6], [29.1, 15.0, 2], [29.7, 38.4, 2], [35.5, 61.0, 2], [43.6, 40.5, 6], [71.1, 27.9, 2], [308.7, 435.8, 4], [425.6, 601.9, 2]], "BEB_cross_section_Å²": {"12 eV": 0.315, "15 eV": 2.63, "20 eV": 7.84, "30 eV": 14.9, "50 eV": 20.6, "70 eV": 21.8, "100 eV": 21.2, "200 eV": 16.7, "500 eV": 9.7, "1000 eV": 5.86}, "its_peak": {"eV": 73, "Å²": 21.8}, "BEB_rate_coefficient_for_Maxwellian_electrons_m³_per_s": {"kT = 2 eV": {"value": 3.6e-16, "with_the_methods'_highest_and_lowest_ionisation_energies": [3.5e-16, 4.6e-16]}, "kT = 3 eV": {"value": 3.6e-15, "with_the_methods'_highest_and_lowest_ionisation_energies": [3.5e-15, 4.1e-15]}, "kT = 5 eV": {"value": 2.7e-14, "with_the_methods'_highest_and_lowest_ionisation_energies": [2.6e-14, 2.9e-14]}, "kT = 10 eV": {"value": 1.5e-13, "with_the_methods'_highest_and_lowest_ionisation_energies": [1.5e-13, 1.5e-13]}}, "on_G₀W₀'s_levels": {"G₀W₀_levels_[binding_eV,kinetic_eV,electrons,make-up]": [[11.0, 24.6, 4, "99% Cl 3p"], [11.4, 23.5, 2, "100% Cl 3p"], [11.4, 26.3, 2, "94% Cl 3p"], [11.8, 23.9, 4, "94% Cl 3p"], [12.2, 23.4, 4, "78% Cl 3p"], [12.4, 26.5, 2, "88% Cl 3p"], [12.7, 25.7, 4, "78% Cl 3p"], [13.0, 24.6, 2, "84% Cl 3p"], [14.3, 37.0, 4, "47% N 2p, 32% C 2p"], [16.4, 47.5, 2, "52% N 2p"], [17.4, 27.9, 4, "63% C 2p, 25% H 1s"], [18.8, 42.1, 2, "46% C 2p"], [23.9, 16.0, 8, "90% Cl 3s"], [26.4, 39.8, 2, "47% C 2s, 24% C 2p"], [30.4, 61.9, 2, "43% N 2s, 29% C 2s"], [38.3, 40.4, 6, "97% Zr 4p"], [62.5, 27.9, 2, "98% Zr 4s", "DFT's"], [282.4, 435.3, 4, "99% C 1s", "DFT's"], [394.0, 601.2, 2, "99% N 1s", "DFT's"]], "BEB_cross_section_Å²": {"12 eV": 0.426, "15 eV": 3.86, "20 eV": 9.73, "30 eV": 17.6, "50 eV": 23.7, "70 eV": 24.8, "100 eV": 23.8, "200 eV": 18.5, "500 eV": 10.7, "1000 eV": 6.43}, "its_peak": {"eV": 70, "Å²": 24.8}, "BEB_rate_coefficient_for_Maxwellian_electrons_m³_per_s": {"kT = 2 eV": 5e-16, "kT = 3 eV": 4.8e-15, "kT = 5 eV": 3.3e-14, "kT = 10 eV": 1.8e-13}, "agreement": "Its first level, at 10.97 eV, is 1% above ωB97M-V's vertical ionisation energy without its spin–orbit shift. Its peak is 13% above that on Hartree–Fock's levels, and its rate at kT = 3 eV is 33% above theirs."}, "in_ωB97M-V": {"dipole_moment_D": 8.92, "mean_polarisability_Å³": 19.2}, "atoms_in_ωB97X-D3(BJ)_Å": "Zr 0.000 0.000 0.000; Cl 0.156 1.483 1.811; Cl -0.666 1.529 -1.634; Cl -1.854 -1.433 -0.088; Cl 1.993 -0.730 -0.998; C 1.466 -3.210 3.539; C 1.030 -2.287 2.503; N 0.689 -1.560 1.690; H 2.371 -3.722 3.209; H 0.680 -3.942 3.726; H 1.674 -2.654 4.454", "run_times": ["ωB97X-D3(BJ) relaxations of a neutral species, with its vibrations, and its single points in four functionals and with spin–orbit coupling, and its ions at that structure, its Hartree–Fock orbitals and its dipole in small fields, in PySCF (11 atoms): 1,087 s on 8 vCPUs (AMD EPYC).", "ωB97X-D3(BJ) single points of a neutral and its cation, with the neutral's Hartree–Fock orbitals and G0W0 levels, in PySCF (11 atoms): 146 s on 8 vCPUs (Intel Xeon)."]}